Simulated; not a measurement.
{"formula": "RhIrCu", "space_group": "P6_3mc", "property": "plasma frequency and Fermi velocity", "method": {"name": "r²SCAN", "program": "The DFT code and BoltzTraP2 26.3.1", "known_error": "In our tests on 28 metals, its plasma frequencies missed the measured ones by 13% in the median and were mostly too high, most of all in the magnets Fe and FeSn, at 1.7 and 2.6 times the measured."}, "notes": ["BoltzTraP2 interpolated the bands from 9163 irreducible k-points. The sums over the Fermi surface are at 300 K, without spin–orbit coupling. The plasma frequency is Drude's, unscreened. All electrons are taken to have one mean free path λ, which isn't calculated. Correlations that make electrons heavier are left out."], "structure": {"cell": {"a": 2.679, "c": 12.877}, "sites": [["Rh", "2b", "1/3", "2/3", 0], ["Ir", "2a", 0, 0, 0.1694], ["Cu", "2b", "1/3", "2/3", 0.3357]], "relaxed_in": "r²SCAN", "starting_structure": "a calculated one from the Alexandria database"}, "values": {"plasma_frequency_eV": 6.07, "rms_fermi_velocity_1e5_m_per_s": 4.85, "resistivity_times_mean_free_path_1e-16_ohm_m2": 7.03, "lowest_plasma_frequency_eV": 5.2, "highest_plasma_frequency_eV": 6.46, "resistivity_times_mean_free_path_along_best_axis_1e-16_ohm_m2": 6.42, "resistivity_times_mean_free_path_along_worst_axis_1e-16_ohm_m2": 8.67}, "ground_state": {"method": "r²SCAN", "program": "dft", "energy_above_hull_meV_per_atom": 81, "magnetic_order": "none"}, "notes_on_the_results": {"notes": ["The plasma frequency is 6.46 eV in the ab plane and 5.20 along c, with a root mean square of 6.07. On their own k-mesh, these sums have 0.80 states per eV and atom at the Fermi level.", "The resistivity times λ is 6.42 × 10⁻¹⁶ Ω m² in the ab plane and 8.67 along c, with a harmonic mean of 7.03."]}, "run_times": {"this_property": ["r²SCAN single point with band energies, 7 runs (6 atoms, 675 k-points): from 23 s (bands at 99 k-points) to 61 s (bands at 320 k-points) on 4 vCPUs (Intel Xeon), summing to 5.2 min.", "r²SCAN single point with band energies, 14 runs (6 atoms, 675 k-points): from 8 s to 28 s (both of those: bands at 1,145 k-points) on 16 vCPUs, summing to 5.0 min.", "BoltzTraP2, band interpolation and Boltzmann transport, 4 runs (6 atoms): from 14 s (13 bands, 183 irreducible k-points) to 39 s (14 bands, 1,302 irreducible k-points) on 4 vCPUs (AMD EPYC), summing to 86 s.", "BoltzTraP2, band interpolation and Boltzmann transport, 2 runs (6 atoms, 14 bands): 69 s (3,360 irreducible k-points) and 9.9 min (9,163 irreducible k-points) on 32 vCPUs (AMD EPYC).", "Together these used 7.7 vCPU-hours."]}}